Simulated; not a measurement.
{"formula": "RbFeMo2O8", "space_group": "P-3m1", "property": "refractive index and optical absorption", "method": {"name": "r²SCAN+U by independent particles, moved to HSE06's gap, without excitons, local fields, phonons or spin–orbit coupling", "program": "dft", "known_error": "We have no test on magnets, and in our tests on 54 other crystals with direct gaps over 1.2 eV, it missed the refractive index measured below the gap by 3% on average."}, "notes": ["In a magnet one shift for all transitions is crude, and those within an ion's own shell, which colour many such crystals, are missing.", "The onsets share the error of HSE06's gap. In our tests on 44 magnetic insulators of 3d metals, HSE06 missed the measured gap, mostly an edge of absorption, by 0.7 eV on average, and was usually too wide.", "The remaining notes are on the crystal's structure and ground state.", "In our tests on oxides, the gap in r²SCAN with a U missed measured ones by 0.5 eV on average, and was about as often too wide as too narrow.", "r²SCAN+U can choose the wrong magnetic order, or give one to a crystal that really has none."], "caution": "Some of these results are doubtful; see the notes after them.", "structure": {"cell": {"a": 5.708, "c": 7.472}, "sites": [["Rb", "1a", 0, 0, 0], ["Fe", "1b", 0, 0, 0.5], ["Mo", "2d", "1/3", "2/3", 0.2673], ["O", "2d", "1/3", "2/3", 0.0368], ["O", "6i", 0.1623, 0.8377, 0.3413]], "relaxed_in": "r²SCAN+U (U = 2.5 eV on Fe and 2.7 eV on Mo)", "starting_structure": "a calculated one from the Materials Project"}, "values": {"refractive_index_at_long_wavelengths": 1.9, "electronic_permittivity": 3.6, "refractive_index_at_589_nm": 1.96, "refractive_index_at_589_nm_by_polarisation": {"across c": 1.95, "along c": 1.96}, "birefringence_at_long_wavelengths": 0.015, "birefringence_at_589_nm": 0.011, "abbe_number": 21, "onset_of_direct_absorption_at_1_per_μm_eV": 4.04, "onset_above_band_gap_eV": 0.16, "onset_of_direct_absorption_at_10_per_μm_eV": 4.3, "direct_absorption_at_589_nm_per_μm": 0, "efficiency_of_an_ideal_solar_cell_0.5_μm_thick_by_direct_absorption_percent": 0.0}, "measured": ["Measured: electronic permittivity 4.01 (single crystal, in the basal plane, FTIR reflectivity)."], "ground_state": {"method": "r²SCAN+U", "program": "dft", "energy_above_hull_meV_per_atom": 0, "magnetic_order": "antiferromagnetic", "kind_of_order_is_decided_in_this_method": false}, "notes_on_the_results": {"notes": ["Every transition is moved up by 0.96 eV, which makes the least direct gap 3.89 eV, as in HSE06. That is also its band gap, to within 0.02 eV.", "The transition across r²SCAN+U's least direct gap is forbidden or nearly so: its Kane energy 2|p|²/m is under 0.01 eV. The first transition at that point whose mean Kane energy is 1 eV or more lies 2.02 eV higher.", "Some polarisation reaches 1 per μm at 4.01 eV, and at 4.13 eV all of them do, a spread of 0.12 eV. By axis, it is first reached at 4.03 eV across c and 4.13 eV along c.", "Up to 11 eV, the mean ε₂, smoothed, has peaks of 2.8 at 4.6 eV, 5.3 at 6.1 eV, 4.7 at 8.7 eV and 2.9 at 10.4 eV.", "The order of its spins splits polarisations that the given structure makes alike, so the spread of the onsets is unsure, and the birefringence may owe something to that order.", "The remaining notes are on the crystal's structure and ground state.", "The magnetic order is undecided, since the lowest states are too close to rank with confidence.", "The gap depends on the order: in r²SCAN+U and on the same k-points, another state, with a net moment of 5.0 μB per formula unit, has a gap that is 0.22 eV narrower."]}, "run_times": {"this_property": ["HSE06 single point with band energies (24 atoms, 30 k-points, bands at 7 k-points, spin-polarised): 2.0 min on 16 vCPUs (AMD EPYC).", "r²SCAN+U single point with independent-particle optics, 2 runs (24 atoms, 144 k-points, spin-polarised): 81 s (1 k-point for the optics, 72 empty bands) and 22 min (114 empty bands) on 16 vCPUs (AMD EPYC).", "Together these used 6.8 vCPU-hours."]}}